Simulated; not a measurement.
{"formula": "Tl2PdCl4", "space_group": "P4/mmm", "property": "band gap", "method": {"name": "HSE06, without phonons or spin–orbit coupling, but for the values that name the coupling", "program": "dft", "known_error": "We have no test on such crystals, and in our tests on nine compounds of Pd, Pt or Ir without moments, none an oxide, fluoride or chloride, HSE06 missed the measured gap by 0.3 eV on average, either way."}, "notes": ["HSE06's band edges were sought on its k-mesh, at points where the ground state's bands lie at or near their edges, and where its own levels pointed to a narrower gap. So a place that symmetry doesn't fix is usually taken from those bands, and is only rough.", "The change that spin–orbit coupling makes to the gap is from HSE06 made self-consistent with it.", "In our tests on five halides of Tl or Pb, HSE06's gap with the coupling was 0.4 to 1.0 eV narrower than the measured one.", "Coordinates of k are in the reciprocal axes of the conventional cell."], "caution": "The crystal's structure or ground state is in some doubt; see the notes after the results.", "structure": {"cell": {"a": 7.081, "c": 4.136}, "sites": [["Tl", "2e", 0, 0.5, 0.5], ["Pd", "1a", 0, 0, 0], ["Cl", "4j", 0.2312, 0.2312, 0]], "relaxed_in": "r²SCAN+rVV10", "starting_structure": "a measured one from the Crystallography Open Database"}, "values": {"band_gap_eV": 1.86, "gap_type": "indirect", "valence_top_at": "Γ", "conduction_bottom_at": "M", "least_direct_gap_eV": 2.7, "least_direct_gap_at": "near k = (0.5, 0.5, 0.19)", "band_gap_with_spin_orbit_eV": 1.85, "least_direct_gap_with_spin_orbit_eV": 2.67}, "ground_state": {"method": "r²SCAN+rVV10", "program": "dft", "energy_above_hull_meV_per_atom": 11, "band_gap_eV": 0.92, "band_gap_with_spin_orbit_eV": 0.91, "magnetic_order": "none"}, "notes_on_the_results": {"notes": ["The remaining notes are on the crystal's structure and ground state.", "Its volume ends 6% smaller than in the measured structure from which it began, which is beyond the usual error."]}, "run_times": {"this_property": ["HSE06 single point with band energies, 2 runs (7 atoms): 8 s (16 k-points, bands at 1 k-point) and 21 s (108 k-points, bands at 4 k-points) on 16 vCPUs (AMD EPYC).", "HSE06+SOC single point with band energies (7 atoms, 16 k-points, bands at 1 k-point): 31 s on 16 vCPUs (AMD EPYC).", "Together these used 16 vCPU-minutes."]}}